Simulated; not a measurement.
{"formula": "C12H14O2", "space_group": "P-1", "property": "effective masses", "method": {"name": "r²SCAN+rVV10 without spin–orbit coupling or phonons, as the bare bands' conductivity masses, averaged over each edge's carriers at 300 K", "program": "The DFT code and BoltzTraP2 26.3.1"}, "notes": ["A carrier's mass is the harmonic mean over directions.", "The distance to the next band is the least at one k-point, among the states within 0.1 eV of the edge.", "Values are capped at 50 mₑ. A heavier mass is only rough, and the interpolation's noise can make it far too light.", "Coordinates of k are in the reciprocal axes of the conventional cell.", "The remaining notes are on the crystal's structure and ground state.", "In a crystal of molecules, the gap in r²SCAN+rVV10 was typically 35 to 45% narrower than by G₀W₀ in our tests."], "values": {"electron_mass_mₑ": 5.4, "electron_masses_by_direction_mₑ": {"at 7° from the normal to the ac plane": 2.8, "at 4° from a": 8.1, "at 5° from the normal to the ab plane": 14}, "electron_density_of_states_mass_mₑ": 6.1, "effective_density_of_conduction_states_at_300_K_per_cm3": 3.8e+20, "conduction_bottom_at": "near k = (0.39, 0.02, −0.19)", "distance_to_the_next_conduction_band_eV": 0.07, "hole_mass_mₑ": 5.6, "hole_masses_by_direction_mₑ": {"at 2° from a": 2.1, "at 12° from [01−1]": 23, "at 24° from b": "over 50"}, "hole_density_of_states_mass_mₑ": 6.7, "effective_density_of_valence_states_at_300_K_per_cm3": 4.3e+20, "valence_top_at": "zone-boundary point k = (0.5, 0.5, 0)", "distance_to_the_next_valence_band_eV": 0.14}, "structure": {"cell": {"a": 6.466, "b": 7.049, "c": 10.5, "alpha": 78.08, "beta": 73.97, "gamma": 82.55}, "sites": [["C", "2i", 0.0151, 0.047, 0.2567], ["C", "2i", 0.0155, 0.298, 0.8884], ["C", "2i", 0.0727, 0.2978, 0.7366], ["C", "2i", 0.0693, 0.8316, 0.2936], ["C", "2i", 0.1596, 0.7639, 0.4246], ["C", "2i", 0.2233, 0.6413, 0.0561], ["C", "2i", 0.2949, 0.9319, 0.417], ["C", "2i", 0.3158, 0.8042, 0.2201], ["C", "2i", 0.328, 0.6421, 0.3377], ["C", "2i", 0.3642, 0.9889, 0.2622], ["C", "2i", 0.3705, 0.7809, 0.0754], ["C", "2i", 0.4175, 0.4622, 0.3541], ["H", "2i", 0.0496, 0.4467, 0.6837], ["H", "2i", 0.0548, 0.1524, 0.9419], ["H", "2i", 0.1153, 0.3966, 0.9082], ["H", "2i", 0.0553, 0.7029, 0.5212], ["H", "2i", 0.2062, 0.0544, 0.462], ["H", "2i", 0.2425, 0.249, 0.6998], ["H", "2i", 0.2548, 0.6392, 0.9487], ["H", "2i", 0.2595, 0.4936, 0.1067], ["H", "2i", 0.345, 0.9236, 0.014], ["H", "2i", 0.4301, 0.8809, 0.4614], ["H", "2i", 0.5207, 0.0473, 0.2176], ["H", "2i", 0.3828, 0.3704, 0.4528], ["H", "2i", 0.4708, 0.5981, 0.728], ["H", "2i", 0.4591, 0.2679, 0.96], ["O", "2i", 0.1558, 0.8654, 0.7506], ["O", "2i", 0.1997, 0.1373, 0.2262]], "relaxed_in": "r²SCAN+rVV10", "starting_structure": "a measured one from the Crystallography Open Database"}, "ground_state": {"method": "r²SCAN+rVV10", "program": "dft", "energy_above_hull_meV_per_atom": 198, "magnetic_order": "none"}, "notes_on_the_results": {"notes": ["Holes, whose edge lies at the zone-boundary point k = (0.5, 0.5, 0): 2.10 mₑ at 2° from a, 23.4 at 12° from [01−1] and 83 at 24° from b, with a harmonic mean of 5.64. Their density-of-states mass, with all bands and valleys, is 6.67 mₑ. At the edge's own wavevector, the next band lies 0.20 eV lower. Among the states within 0.1 eV of the edge, that vertical distance falls to about 0.14 eV.", "The remaining notes are on the crystal's structure and ground state.", "Its volume ends 8% smaller than in the measured structure from which it began. The calculation leaves out thermal and zero-point expansion."], "on_the_method": {"known_error": "We have no test on crystals of molecules or on bands as narrow as its electrons' and holes', whose masses depend strongly on the functional, and whose real carriers often hop as small polarons."}}, "run_times": {"this_property": ["r²SCAN+rVV10 single point with band energies, 6 runs (56 atoms, 24 k-points): from 5 s (bands at 1 k-point) to 37 s (bands at 320 k-points) on 16 vCPUs, summing to 1.9 min.", "BoltzTraP2, band interpolation and Boltzmann transport (56 atoms, 4 bands, 330 irreducible k-points): 4 s on 4 vCPUs (AMD EPYC).", "Together these used 30 vCPU-minutes."]}}